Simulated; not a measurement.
{"series": "Exchange of hydroxide, oxide or water for HF, to give M(VI) with 3 × fluoride, at a net charge of 0", "what_changes": "the element M", "about": "These values are gathered from the members' own records, and the series may have further members that aren't given here. A pair of members is compared in the methods that have both. The methods disagree on it if two put it in opposite orders, each by more than any stated margin, and it's otherwise too close to tell if one is within that margin. Signs are counted likewise. A percentage is null where the mean size is within the margin. Agreement between methods doesn't show that they're right.", "quantities": [{"quantity": "log₁₀ K of exchange, with 12 outer waters", "methods_and_checks": ["Single points in def2-TZVPD and SMD water, with any CCSD(T) in a local approximation (DLPNO) and near its basis limit, on B3LYP-D4's structures and vibrations of the lowest forms that a learned potential proposed, at 25 °C. Any CCSD(T) has ωB97M-V's outer waters. All methods share their arrangements, which scatter by about 6 kJ/mol a solute, so small differences between members may be chance. We found too few measured constants of this sort to check it. As a rough guide, this is the check of our binding constants. Against 553 binding constants that were measured, or follow from measured constants, ωB97M-V's values with 12 outer waters were 2.5 powers of ten off on average (50% of their mean size), with a mean error of +1.8.", {"for": ["Mo", "W"], "about": "The local approximation can err more for a metal's oxo ions than for other species. On seven such reactions it was within 0.04 eV of canonical CCSD(T) for four, and off by 1.0, 2.2 and 2.3 powers of ten for the rest, the last being for HMnO₄'s pKa with no outer waters, which it puts at −2.0 against the canonical −4.3 (about 50% off)."}], "members": [{"member": "Mo", "note": "[MoO₂F₂(H₂O)₂] + HF ⇌ [MoOF₃(OH)(H₂O)] + H₂O. Its record lists a doubt.", "ωB97M-V": -8.0, "PBE0-D3(BJ)": -7.6, "r²SCAN-D4": -7.8}, {"member": "Ru", "note": "[RuO₂F₂(H₂O)₂] + HF ⇌ [RuOF₃(OH)(H₂O)] + H₂O. For a cluster of [RuOF₃(OH)(H₂O)]: Its closed shell is unstable: letting the spins polarise lowers PBE0's energy by 0.02 eV in a small basis, but the energies are the closed shell's. Its record lists a doubt.", "ωB97M-V": -12.0, "PBE0-D3(BJ)": -14.4, "r²SCAN-D4": -14.1}, {"member": "W", "note": "[WO₂F₂(H₂O)₂] + HF ⇌ [WOF₃(OH)(H₂O)] + H₂O.", "ωB97M-V": -0.2, "PBE0-D3(BJ)": -0.4, "r²SCAN-D4": -0.5}]}, {"quantity": "log₁₀ K of exchange, with no outer waters", "methods_and_checks": ["Single points in def2-TZVPD and SMD water, with any CCSD(T) in a local approximation (DLPNO) and near its basis limit, on B3LYP-D4's structures and vibrations of the lowest forms that a learned potential proposed, at 25 °C. Each species' form was chosen by ωB97M-V, allowing for outer waters, and so needn't be its lowest without them, or in another method. We found too few measured constants of this sort to check it. As a rough guide, this is the check of our binding constants. Against 553 binding constants that were measured, or follow from measured constants, ωB97M-V's values with no outer waters were 9.3 powers of ten off on average (185% of their mean size), with a mean error of +9.3.", {"for": ["Mo", "W"], "about": "The local approximation can err more for a metal's oxo ions than for other species. On seven such reactions it was within 0.04 eV of canonical CCSD(T) for four, and off by 1.0, 2.2 and 2.3 powers of ten for the rest, the last being for HMnO₄'s pKa with no outer waters, which it puts at −2.0 against the canonical −4.3 (about 50% off)."}], "members": [{"member": "Mo", "note": "[MoO₂F₂(H₂O)₂] + HF ⇌ [MoOF₃(OH)(H₂O)] + H₂O. Its record lists a doubt.", "ωB97M-V": -3.0, "PBE0-D3(BJ)": -2.8, "r²SCAN-D4": -0.9, "LC-ωPBE-D3(BJ)": -2.4}, {"member": "Ru", "note": "[RuO₂F₂(H₂O)] + HF ⇌ [RuOF₃(OH)(H₂O)]. Its record lists a doubt.", "ωB97M-V": -6.0, "PBE0-D3(BJ)": -9.2, "r²SCAN-D4": -5.7}, {"member": "W", "note": "[WO₂F₂(H₂O)₂] + HF ⇌ [WOF₃(OH)(H₂O)] + H₂O.", "ωB97M-V": 3.5, "PBE0-D3(BJ)": 3.3, "LC-ωPBE-D3(BJ)": 4.2}]}, {"quantity": "the product's shortest bond from the centre to that ligand, in Å", "methods_and_checks": ["B3LYP-D4 in C-PCM water, with no outer waters. Each species' form was chosen by ωB97M-V, allowing for outer waters, and so needn't be its lowest without them, or in another method."], "members": [{"member": "Mo", "note": "In [MoOF₃(OH)(H₂O)].", "B3LYP-D4": 1.889}, {"member": "Ru", "note": "In [RuOF₃(OH)(H₂O)].", "B3LYP-D4": 1.892}, {"member": "W", "note": "In [WOF₃(OH)(H₂O)].", "B3LYP-D4": 1.898}]}]}